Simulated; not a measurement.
{"material": "amorphous Al₀.₆Y₀.₄O₁.₅ on 4H-SiC", "family": "amorphous insulators on GaN and silicon carbide", "design": {"channel": "4H-SiC", "host": "Al", "guest": "Y", "share": 0.4, "nitrogen": 0}, "what": "one periodic stack of amorphous Al₀.₆Y₀.₄O₁.₅ and 4H-SiC(0001), with two interfaces", "formula": "Al25Y17C120H24O75Si120", "method": "Quenched from the melt with the learned potential PET-MAD, and partly relaxed in r²SCAN with the channel's inner planes held. The barriers use this stack's line-up, HSE06 edges for the channel, and dielectric-dependent PBE0 edges for the vibrating glass. The channel is two mirrored halves, whose backs are capped with hydrogen and face each other across a gap.", "check_against_measurements": {"summary": "Barriers for holes were compared with 18 photoemission values from three groups, mostly of simple oxides on GaN. A change of insulator within one group's values was 0.63 eV off, against 1.03 eV for predicting no change, but among the metal oxides alone it was hardly better than predicting no change. Barriers for electrons failed the same check (1.6 eV off, no better than no change), and oxynitrides, the interface's own dipole and the other properties are unchecked.", "properties": {"barrier for holes": {"bar": "missed, with an error in a change of 0.63 eV, where 0.5 was allowed and predicting no change gives 1.03", "least_change_taken_as_resolved": "0.65 eV"}}, "failed": {"barrier for electrons": "an error in a change of 1.63 eV, against a bar of 0.50 and 1.60 for predicting no change"}}, "known_limit": "Against 12 measured cases on GaN and SiC, ten of this method's conduction edges were within about 0.8 eV, as often high as low. MgO's was about 3 eV too low, and that of an oxide of Al and Ti 1.5 eV too high. So a change in the barrier for electrons between insulators was no better than predicting none.", "caveats": ["By our own rule, a cell is partly crystallised if its cations' strongest Bragg peak is over half a perfect crystal's. Glassy ones have 0.15 to 0.4 of it, and some lie between.", "The hybrid's gaps of these glasses can miss those of real films by about 2 eV either way. Silica's is 9.9 eV against a measured 8.9 (Afanas'ev and Stesmans, 2000), and MgO's barriers on GaN are 2.3 eV for holes and 0.1 for electrons, against a measured 1.2 and 2.8 (Supardan and colleagues, 2019)."], "against_photoemission": "This very pair wasn't compared. In the check's Al₂O₃ on 4H-SiC, the insulator's conduction edge over the channel's valence edge is 0.82 eV below one group's measured value, and the barrier for holes is 0.71 eV above one group's measured value. This design may miss by another amount.", "quench_ps": 13.8, "partly_crystallised": false, "strongest_bragg_peak_of_the_cations": 0.23, "barriers_ev": {"electrons": 0.234, "holes": 3.263}, "r2scan_gap_at_one_k_point_ev": 2.909, "largest_force_left_ev_angstrom": 0.028, "structure_from_learned_potential": {"lattice_angstrom": [[9.228, 5.328, 0.0], [-9.228, 5.328, 0.0], [0.0, 0.0, 44.678]], "sites_fractional": [["Si", 0.0036, 0.5061, 0.6151], ["Si", 0.1702, 0.838, 0.6146], ["Si", 0.0028, 0.0028, 0.6142], ["Si", 0.1697, 0.3356, 0.6145], ["Si", 0.3365, 0.6662, 0.6134], ["Si", 0.3384, 0.1695, 0.6137], ["Si", 0.5042, 0.5063, 0.6146], ["Si", 0.6724, 0.8379, 0.6129], ["Si", 0.5047, 0.0044, 0.6117], ["Si", 0.6705, 0.3377, 0.6136], ["Si", 0.8384, 0.6712, 0.6124], ["Si", 0.8374, 0.1712, 0.6138], ["C", 0.1702, 0.6703, 0.6004], ["C", 0.3358, 0.0016, 0.5994], ["C", 0.1694, 0.169, 0.6], ["C", 0.3357, 0.5005, 0.5995], ["C", 0.5027, 0.835, 0.5995], ["C", 0.5041, 0.3385, 0.6003], ["C", 0.6706, 0.6702, 0.5991], ["C", 0.8378, 0.0046, 0.5997], ["C", 0.6708, 0.1714, 0.5987], ["C", 0.8372, 0.5027, 0.5997], ["C", 0.005, 0.8381, 0.5994], ["C", 0.0041, 0.339, 0.6006], ["Si", 0.167, 0.6671, 0.5575], ["Si", 0.3331, 0.9999, 0.5571], ["Si", 0.1669, 0.1671, 0.5575], ["Si", 0.3336, 0.4997, 0.5572], ["Si", 0.5002, 0.8332, 0.557], ["Si", 0.5007, 0.3345, 0.5575], ["Si", 0.667, 0.6669, 0.557], ["Si", 0.8342, 0.0007, 0.5572], ["Si", 0.6675, 0.1678, 0.5568], ["Si", 0.834, 0.5001, 0.5572], ["Si", 0.0011, 0.8345, 0.5572], ["Si", 0.0007, 0.3347, 0.5576], ["C", 0.1667, 0.5, 0.543], ["C", 0.3333, 0.8333, 0.543], ["C", 0.1667, 1.0, 0.543], ["C", 0.3333, 0.3333, 0.543], ["C", 0.5, 0.6667, 0.543], ["C", 0.5, 0.1667, 0.543], ["C", 0.6667, 0.5, 0.543], ["C", 0.8333, 0.8333, 0.543], ["C", 0.6667, 1.0, 0.543], ["C", 0.8333, 0.3333, 0.543], ["C", 0.0, 0.6667, 0.543], ["C", 0.0, 0.1667, 0.543], ["Si", 0.1667, 0.5, 0.5007], ["Si", 0.3333, 0.8333, 0.5007], ["Si", 0.1667, 1.0, 0.5007], ["Si", 0.3333, 0.3333, 0.5007], ["Si", 0.5, 0.6667, 0.5007], ["Si", 0.5, 0.1667, 0.5007], ["Si", 0.6667, 0.5, 0.5007], ["Si", 0.8333, 0.8333, 0.5007], ["Si", 0.6667, 1.0, 0.5007], ["Si", 0.8333, 0.3333, 0.5007], ["Si", 0.0, 0.6667, 0.5007], ["Si", 0.0, 0.1667, 0.5007], ["C", 0.1667, 0.6667, 0.4865], ["C", 0.3333, 0.0, 0.4865], ["C", 0.1667, 0.1667, 0.4865], ["C", 0.3333, 0.5, 0.4865], ["C", 0.5, 0.8333, 0.4865], ["C", 0.5, 0.3333, 0.4865], ["C", 0.6667, 0.6667, 0.4865], ["C", 0.8333, 0.0, 0.4865], ["C", 0.6667, 0.1667, 0.4865], ["C", 0.8333, 0.5, 0.4865], ["C", 0.0, 0.8333, 0.4865], ["C", 0.0, 0.3333, 0.4865], ["Si", 0.1667, 0.6667, 0.4443], ["Si", 0.3333, 0.0, 0.4443], ["Si", 0.1667, 0.1667, 0.4443], ["Si", 0.3333, 0.5, 0.4443], ["Si", 0.5, 0.8333, 0.4443], ["Si", 0.5, 0.3333, 0.4443], ["Si", 0.6667, 0.6667, 0.4443], ["Si", 0.8333, 0.0, 0.4443], ["Si", 0.6667, 0.1667, 0.4443], ["Si", 0.8333, 0.5, 0.4443], ["Si", 0.0, 0.8333, 0.4443], ["Si", 0.0, 0.3333, 0.4443], ["C", 1.0, 0.5, 0.4303], ["C", 0.1667, 0.8333, 0.4303], ["C", 0.0, 0.0, 0.4303], ["C", 0.1667, 0.3333, 0.4303], ["C", 0.3333, 0.6667, 0.4303], ["C", 0.3333, 0.1667, 0.4303], ["C", 0.5, 0.5, 0.4303], ["C", 0.6667, 0.8333, 0.4303], ["C", 0.5, 1.0, 0.4303], ["C", 0.6667, 0.3333, 0.4303], ["C", 0.8333, 0.6667, 0.4303], ["C", 0.8333, 0.1667, 0.4303], ["Si", 1.0, 0.5, 0.388], ["Si", 0.1667, 0.8333, 0.388], ["Si", 0.0, 0.0, 0.388], ["Si", 0.1667, 0.3333, 0.388], ["Si", 0.3333, 0.6667, 0.388], ["Si", 0.3333, 0.1667, 0.388], ["Si", 0.5, 0.5, 0.388], ["Si", 0.6667, 0.8333, 0.388], ["Si", 0.5, 1.0, 0.388], ["Si", 0.6667, 0.3333, 0.388], ["Si", 0.8333, 0.6667, 0.388], ["Si", 0.8333, 0.1667, 0.388], ["C", 0.1667, 0.6667, 0.3738], ["C", 0.3333, 0.0, 0.3738], ["C", 0.1667, 0.1667, 0.3738], ["C", 0.3333, 0.5, 0.3738], ["C", 0.5, 0.8333, 0.3738], ["C", 0.5, 0.3333, 0.3738], ["C", 0.6667, 0.6667, 0.3738], ["C", 0.8333, 0.0, 0.3738], ["C", 0.6667, 0.1667, 0.3738], ["C", 0.8333, 0.5, 0.3738], ["C", 0.0, 0.8333, 0.3738], ["C", 0.0, 0.3333, 0.3738], ["H", 0.1667, 0.6667, 0.3499], ["H", 0.3333, 0.0, 0.3499], ["H", 0.1667, 0.1667, 0.3499], ["H", 0.3333, 0.5, 0.3499], ["H", 0.5, 0.8333, 0.3499], ["H", 0.5, 0.3333, 0.3499], ["H", 0.6667, 0.6667, 0.3499], ["H", 0.8333, 0.0, 0.3499], ["H", 0.6667, 0.1667, 0.3499], ["H", 0.8333, 0.5, 0.3499], ["H", 0.0, 0.8333, 0.3499], ["H", 0.0, 0.3333, 0.3499], ["Si", 0.9978, 0.5007, 0.9985], ["Si", 0.1695, 0.8332, 0.0002], ["Si", 0.9987, 0.9973, 0.0012], ["Si", 0.1655, 0.3371, 0.9995], ["Si", 0.335, 0.665, 0.0003], ["Si", 0.3258, 0.1694, 0.9994], ["Si", 0.5037, 0.5027, 0.9987], ["Si", 0.6643, 0.8334, 0.9992], ["Si", 0.5009, 0.0025, 0.9991], ["Si", 0.6641, 0.3332, 0.9976], ["Si", 0.833, 0.6653, 0.0034], ["Si", 0.8359, 0.1675, 0.9978], ["C", 0.1678, 0.6658, 0.0135], ["C", 0.334, 0.0035, 0.0131], ["C", 0.1617, 0.1679, 0.0142], ["C", 0.3356, 0.4994, 0.0137], ["C", 0.4994, 0.8349, 0.0137], ["C", 0.4985, 0.3338, 0.0127], ["C", 0.6659, 0.6685, 0.0143], ["C", 0.8316, 0.999, 0.0132], ["C", 0.6685, 0.1685, 0.0124], ["C", 0.8304, 0.4964, 0.014], ["C", 0.0024, 0.8333, 0.0153], ["C", 0.9987, 0.3346, 0.0134], ["Si", 0.1668, 0.6662, 0.056], ["Si", 0.3337, 0.0008, 0.0559], ["Si", 0.1659, 0.1672, 0.0564], ["Si", 0.3338, 0.4996, 0.0561], ["Si", 0.4999, 0.8338, 0.0561], ["Si", 0.4999, 0.3336, 0.0556], ["Si", 0.6659, 0.667, 0.0565], ["Si", 0.8327, 0.9999, 0.056], ["Si", 0.6673, 0.1675, 0.0554], ["Si", 0.8326, 0.4982, 0.0563], ["Si", 0.0009, 0.8336, 0.057], ["Si", 0.9994, 0.3334, 0.0558], ["C", 0.1667, 0.5, 0.0703], ["C", 0.3333, 0.8333, 0.0703], ["C", 0.1667, 1.0, 0.0703], ["C", 0.3333, 0.3333, 0.0703], ["C", 0.5, 0.6667, 0.0703], ["C", 0.5, 0.1667, 0.0703], ["C", 0.6667, 0.5, 0.0703], ["C", 0.8333, 0.8333, 0.0703], ["C", 0.6667, 1.0, 0.0703], ["C", 0.8333, 0.3333, 0.0703], ["C", 0.0, 0.6667, 0.0703], ["C", 0.0, 0.1667, 0.0703], ["Si", 0.1667, 0.5, 0.1127], ["Si", 0.3333, 0.8333, 0.1127], ["Si", 0.1667, 1.0, 0.1127], ["Si", 0.3333, 0.3333, 0.1127], ["Si", 0.5, 0.6667, 0.1127], ["Si", 0.5, 0.1667, 0.1127], ["Si", 0.6667, 0.5, 0.1127], ["Si", 0.8333, 0.8333, 0.1127], ["Si", 0.6667, 1.0, 0.1127], ["Si", 0.8333, 0.3333, 0.1127], ["Si", 0.0, 0.6667, 0.1127], ["Si", 0.0, 0.1667, 0.1127], ["C", 0.1667, 0.6667, 0.1268], ["C", 0.3333, 0.0, 0.1268], ["C", 0.1667, 0.1667, 0.1268], ["C", 0.3333, 0.5, 0.1268], ["C", 0.5, 0.8333, 0.1268], ["C", 0.5, 0.3333, 0.1268], ["C", 0.6667, 0.6667, 0.1268], ["C", 0.8333, 0.0, 0.1268], ["C", 0.6667, 0.1667, 0.1268], ["C", 0.8333, 0.5, 0.1268], ["C", 0.0, 0.8333, 0.1268], ["C", 0.0, 0.3333, 0.1268], ["Si", 0.1667, 0.6667, 0.1691], ["Si", 0.3333, 0.0, 0.1691], ["Si", 0.1667, 0.1667, 0.1691], ["Si", 0.3333, 0.5, 0.1691], ["Si", 0.5, 0.8333, 0.1691], ["Si", 0.5, 0.3333, 0.1691], ["Si", 0.6667, 0.6667, 0.1691], ["Si", 0.8333, 0.0, 0.1691], ["Si", 0.6667, 0.1667, 0.1691], ["Si", 0.8333, 0.5, 0.1691], ["Si", 0.0, 0.8333, 0.1691], ["Si", 0.0, 0.3333, 0.1691], ["C", 1.0, 0.5, 0.183], ["C", 0.1667, 0.8333, 0.183], ["C", 0.0, 0.0, 0.183], ["C", 0.1667, 0.3333, 0.183], ["C", 0.3333, 0.6667, 0.183], ["C", 0.3333, 0.1667, 0.183], ["C", 0.5, 0.5, 0.183], ["C", 0.6667, 0.8333, 0.183], ["C", 0.5, 1.0, 0.183], ["C", 0.6667, 0.3333, 0.183], ["C", 0.8333, 0.6667, 0.183], ["C", 0.8333, 0.1667, 0.183], ["Si", 1.0, 0.5, 0.2254], ["Si", 0.1667, 0.8333, 0.2254], ["Si", 0.0, 0.0, 0.2254], ["Si", 0.1667, 0.3333, 0.2254], ["Si", 0.3333, 0.6667, 0.2254], ["Si", 0.3333, 0.1667, 0.2254], ["Si", 0.5, 0.5, 0.2254], ["Si", 0.6667, 0.8333, 0.2254], ["Si", 0.5, 1.0, 0.2254], ["Si", 0.6667, 0.3333, 0.2254], ["Si", 0.8333, 0.6667, 0.2254], ["Si", 0.8333, 0.1667, 0.2254], ["C", 0.1667, 0.6667, 0.2395], ["C", 0.3333, 0.0, 0.2395], ["C", 0.1667, 0.1667, 0.2395], ["C", 0.3333, 0.5, 0.2395], ["C", 0.5, 0.8333, 0.2395], ["C", 0.5, 0.3333, 0.2395], ["C", 0.6667, 0.6667, 0.2395], ["C", 0.8333, 0.0, 0.2395], ["C", 0.6667, 0.1667, 0.2395], ["C", 0.8333, 0.5, 0.2395], ["C", 0.0, 0.8333, 0.2395], ["C", 0.0, 0.3333, 0.2395], ["H", 0.1667, 0.6667, 0.2635], ["H", 0.3333, 0.0, 0.2635], ["H", 0.1667, 0.1667, 0.2635], ["H", 0.3333, 0.5, 0.2635], ["H", 0.5, 0.8333, 0.2635], ["H", 0.5, 0.3333, 0.2635], ["H", 0.6667, 0.6667, 0.2635], ["H", 0.8333, 0.0, 0.2635], ["H", 0.6667, 0.1667, 0.2635], ["H", 0.8333, 0.5, 0.2635], ["H", 0.0, 0.8333, 0.2635], ["H", 0.0, 0.3333, 0.2635], ["O", 0.0635, 0.9754, 0.7217], ["O", 0.7498, 0.8551, 0.8594], ["Al", 0.6766, 0.1742, 0.6652], ["O", 0.2113, 0.2277, 0.8161], ["Y", 0.6748, 0.009, 0.9297], ["O", 0.2895, 0.3473, 0.7118], ["O", 0.0429, 0.3286, 0.9041], ["Al", 0.8823, 0.8394, 0.8365], ["O", 0.8527, 0.6745, 0.6488], ["O", 0.7599, 0.6584, 0.8235], ["Y", 0.0668, 0.1666, 0.9313], ["O", 0.4687, 0.8015, 0.6963], ["O", 0.5343, 0.326, 0.9015], ["O", 0.8902, 0.6754, 0.7007], ["Al", 0.4816, 0.6533, 0.8848], ["O", 0.933, 0.9663, 0.8088], ["O", 0.5335, 0.4433, 0.7932], ["Y", 0.1679, 0.3618, 0.7515], ["O", 0.9197, 0.7651, 0.9165], ["Al", 0.4467, 0.9791, 0.7742], ["Al", 0.1636, 0.7951, 0.8002], ["O", 0.4438, 0.7637, 0.9118], ["O", 0.5131, 0.6887, 0.7986], ["Y", 0.1596, 0.522, 0.9315], ["Al", 0.645, 0.634, 0.7919], ["O", 0.3133, 0.0719, 0.8421], ["Al", 0.1932, 0.0305, 0.8739], ["O", 0.4997, 0.4855, 0.8602], ["O", 0.6569, 0.3504, 0.8322], ["Al", 0.0157, 0.6837, 0.6732], ["O", 0.8615, 0.0048, 0.9084], ["O", 0.8436, 0.6714, 0.967], ["O", 0.2865, 0.196, 0.7611], ["O", 0.7553, 0.1617, 0.8797], ["Al", 0.2894, 0.1246, 0.8025], ["O", 0.9999, 0.5071, 0.9622], ["O", 0.1598, 0.8315, 0.9634], ["Al", 0.2228, 0.0162, 0.742], ["O", 0.974, 0.4505, 0.854], ["O", 0.1671, 0.9512, 0.7844], ["Y", 0.3778, 0.9372, 0.6881], ["O", 0.6719, 0.8338, 0.6497], ["O", 0.644, 0.8254, 0.9619], ["O", 0.1493, 0.4331, 0.7998], ["Al", 0.0004, 0.8211, 0.9507], ["O", 0.597, 0.9775, 0.7622], ["Al", 0.7641, 0.0281, 0.856], ["O", 0.2918, 0.6027, 0.741], ["O", 0.3446, 0.6553, 0.6502], ["Y", 0.7842, 0.1735, 0.7377], ["O", 0.8275, 0.1753, 0.6502], ["Y", 0.9695, 0.4712, 0.804], ["Y", 0.9166, 0.9429, 0.7589], ["Al", 0.0085, 0.6227, 0.8678], ["O", 0.0009, 0.98, 0.964], ["O", 0.156, 0.679, 0.894], ["O", 0.1669, 0.3332, 0.6515], ["Y", 0.1871, 0.1613, 0.6792], ["O", 0.4048, 0.6758, 0.8513], ["O", 0.1617, 0.3453, 0.9627], ["Al", 0.4026, 0.287, 0.7289], ["O", 0.6515, 0.3356, 0.9605], ["O", 0.7298, 0.7328, 0.7612], ["O", 0.3404, 0.1637, 0.6498], ["Al", 0.3964, 0.3645, 0.8917], ["O", 0.0107, 0.3461, 0.7197], ["O", 0.9701, 0.1716, 0.7728], ["O", 0.8198, 0.5691, 0.8768], ["O", 0.2306, 0.1998, 0.891], ["Al", 0.1968, 0.698, 0.7396], ["O", 0.6325, 0.1393, 0.7022], ["Al", 0.5001, 0.6645, 0.9424], ["O", 0.5835, 0.3946, 0.7285], ["Y", 0.3493, 0.4721, 0.8208], ["O", 0.7922, 0.9685, 0.7233], ["O", 0.4679, 0.1435, 0.7905], ["O", 0.3385, 0.1146, 0.7105], ["Y", 0.6711, 0.5025, 0.6872], ["O", 0.7726, 0.3376, 0.7771], ["Al", 0.3245, 0.8444, 0.9024], ["O", 0.6038, 0.9801, 0.8351], ["Al", 0.94, 0.2948, 0.8726], ["O", 0.3114, 0.9007, 0.7438], ["Al", 0.8337, 0.8381, 0.8955], ["O", 0.3057, 0.1742, 0.9631], ["O", 0.5261, 0.5276, 0.9614], ["Al", 0.6158, 0.3285, 0.7919], ["O", 0.5065, 0.0099, 0.962], ["Y", 0.5577, 0.7722, 0.7376], ["O", 0.9348, 0.1757, 0.8424], ["O", 0.6209, 0.6763, 0.6988], ["Al", 0.6793, 0.508, 0.8503], ["Al", 0.023, 0.1612, 0.8102], ["O", 0.5137, 0.5286, 0.6512], ["O", 0.6418, 0.6922, 0.9077], ["Al", 0.4783, 0.8043, 0.8221], ["Y", 0.162, 0.49, 0.6846], ["O", 0.1528, 0.6942, 0.7013], ["O", 0.3527, 0.8449, 0.8031], ["O", 0.0874, 0.66, 0.7721], ["O", 0.1665, 0.8345, 0.6521], ["Y", 0.845, 0.8536, 0.6866], ["O", 0.2478, 0.9624, 0.9042], ["O", 0.3454, 0.6534, 0.9635], ["O", 0.0129, 0.5274, 0.6527], ["O", 0.5188, 0.0217, 0.6485], ["Y", 0.4425, 0.1427, 0.9343], ["Y", 0.5456, 0.1383, 0.8572], ["O", 0.0549, 0.7023, 0.8307], ["O", 0.6745, 0.3319, 0.651], ["O", 0.3694, 0.4993, 0.9091], ["O", 0.0002, 0.0014, 0.6513], ["Y", 0.7193, 0.5318, 0.9289], ["Al", 0.5159, 0.7002, 0.6698], ["O", 0.8407, 0.1542, 0.9612], ["O", 0.008, 0.9058, 0.8658], ["O", 0.4965, 0.0136, 0.8988]]}, "structure_after_r2scan": {"lattice_angstrom": [[9.228, 5.328, 0.0], [-9.228, 5.328, 0.0], [0.0, 0.0, 44.678]], "sites_fractional": [["Si", 0.0021, 0.5034, 0.6149], ["Si", 0.1682, 0.8353, 0.6145], ["Si", 0.0005, 0.0, 0.6141], ["Si", 0.1681, 0.3335, 0.6145], ["Si", 0.3348, 0.6641, 0.6134], ["Si", 0.337, 0.1677, 0.6137], ["Si", 0.5026, 0.5042, 0.6143], ["Si", 0.6707, 0.8358, 0.6129], ["Si", 0.5025, 0.0018, 0.6117], ["Si", 0.6688, 0.3352, 0.6135], ["Si", 0.8367, 0.6691, 0.6125], ["Si", 0.8354, 0.1688, 0.6138], ["C", 0.1688, 0.6683, 0.6004], ["C", 0.3342, 0.9998, 0.5995], ["C", 0.168, 0.167, 0.6002], ["C", 0.3342, 0.4987, 0.5995], ["C", 0.5012, 0.8331, 0.5996], ["C", 0.5028, 0.3366, 0.6003], ["C", 0.6694, 0.6685, 0.5991], ["C", 0.836, 0.0027, 0.5997], ["C", 0.669, 0.1691, 0.5988], ["C", 0.8357, 0.5008, 0.5998], ["C", 0.0033, 0.8359, 0.5994], ["C", 0.0024, 0.3365, 0.6007], ["Si", 0.1669, 0.6668, 0.5575], ["Si", 0.3327, 0.9994, 0.5571], ["Si", 0.1667, 0.1667, 0.5575], ["Si", 0.3333, 0.4993, 0.5573], ["Si", 0.5, 0.8329, 0.5571], ["Si", 0.5005, 0.3342, 0.5575], ["Si", 0.667, 0.6667, 0.5571], ["Si", 0.8339, 0.0004, 0.5573], ["Si", 0.6672, 0.1674, 0.5568], ["Si", 0.8337, 0.4997, 0.5573], ["Si", 0.0009, 0.8341, 0.5572], ["Si", 0.0005, 0.3342, 0.5577], ["C", 0.1667, 0.5, 0.543], ["C", 0.3333, 0.8333, 0.543], ["C", 0.1667, 1.0, 0.543], ["C", 0.3333, 0.3333, 0.543], ["C", 0.5, 0.6667, 0.543], ["C", 0.5, 0.1667, 0.543], ["C", 0.6667, 0.5, 0.543], ["C", 0.8333, 0.8333, 0.543], ["C", 0.6667, 1.0, 0.543], ["C", 0.8333, 0.3333, 0.543], ["C", 0.0, 0.6667, 0.543], ["C", 0.0, 0.1667, 0.543], ["Si", 0.1667, 0.5, 0.5007], ["Si", 0.3333, 0.8333, 0.5007], ["Si", 0.1667, 1.0, 0.5007], ["Si", 0.3333, 0.3333, 0.5007], ["Si", 0.5, 0.6667, 0.5007], ["Si", 0.5, 0.1667, 0.5007], ["Si", 0.6667, 0.5, 0.5007], ["Si", 0.8333, 0.8333, 0.5007], ["Si", 0.6667, 1.0, 0.5007], ["Si", 0.8333, 0.3333, 0.5007], ["Si", 0.0, 0.6667, 0.5007], ["Si", 0.0, 0.1667, 0.5007], ["C", 0.1667, 0.6667, 0.4865], ["C", 0.3333, 0.0, 0.4865], ["C", 0.1667, 0.1667, 0.4865], ["C", 0.3333, 0.5, 0.4865], ["C", 0.5, 0.8333, 0.4865], ["C", 0.5, 0.3333, 0.4865], ["C", 0.6667, 0.6667, 0.4865], ["C", 0.8333, 0.0, 0.4865], ["C", 0.6667, 0.1667, 0.4865], ["C", 0.8333, 0.5, 0.4865], ["C", 0.0, 0.8333, 0.4865], ["C", 0.0, 0.3333, 0.4865], ["Si", 0.1667, 0.6667, 0.4443], ["Si", 0.3333, 0.0, 0.4443], ["Si", 0.1667, 0.1667, 0.4443], ["Si", 0.3333, 0.5, 0.4443], ["Si", 0.5, 0.8333, 0.4443], ["Si", 0.5, 0.3333, 0.4443], ["Si", 0.6667, 0.6667, 0.4443], ["Si", 0.8333, 0.0, 0.4443], ["Si", 0.6667, 0.1667, 0.4443], ["Si", 0.8333, 0.5, 0.4443], ["Si", 0.0, 0.8333, 0.4443], ["Si", 0.0, 0.3333, 0.4443], ["C", 1.0, 0.5, 0.4303], ["C", 0.1667, 0.8333, 0.4303], ["C", 0.0, 0.0, 0.4303], ["C", 0.1667, 0.3333, 0.4303], ["C", 0.3333, 0.6667, 0.4303], ["C", 0.3333, 0.1667, 0.4303], ["C", 0.5, 0.5, 0.4303], ["C", 0.6667, 0.8333, 0.4303], ["C", 0.5, 1.0, 0.4303], ["C", 0.6667, 0.3333, 0.4303], ["C", 0.8333, 0.6667, 0.4303], ["C", 0.8333, 0.1667, 0.4303], ["Si", 1.0, 0.5, 0.388], ["Si", 0.1667, 0.8333, 0.388], ["Si", 0.0, 0.0, 0.388], ["Si", 0.1667, 0.3333, 0.388], ["Si", 0.3333, 0.6667, 0.388], ["Si", 0.3333, 0.1667, 0.388], ["Si", 0.5, 0.5, 0.388], ["Si", 0.6667, 0.8333, 0.388], ["Si", 0.5, 1.0, 0.388], ["Si", 0.6667, 0.3333, 0.388], ["Si", 0.8333, 0.6667, 0.388], ["Si", 0.8333, 0.1667, 0.388], ["C", 0.1667, 0.6667, 0.3738], ["C", 0.3333, 0.0, 0.3738], ["C", 0.1667, 0.1667, 0.3738], ["C", 0.3333, 0.5, 0.3738], ["C", 0.5, 0.8333, 0.3738], ["C", 0.5, 0.3333, 0.3738], ["C", 0.6667, 0.6667, 0.3738], ["C", 0.8333, 0.0, 0.3738], ["C", 0.6667, 0.1667, 0.3738], ["C", 0.8333, 0.5, 0.3738], ["C", 0.0, 0.8333, 0.3738], ["C", 0.0, 0.3333, 0.3738], ["H", 0.1667, 0.6667, 0.3499], ["H", 0.3333, 0.0, 0.3499], ["H", 0.1667, 0.1667, 0.3499], ["H", 0.3333, 0.5, 0.3499], ["H", 0.5, 0.8333, 0.3499], ["H", 0.5, 0.3333, 0.3499], ["H", 0.6667, 0.6667, 0.3499], ["H", 0.8333, 0.0, 0.3499], ["H", 0.6667, 0.1667, 0.3499], ["H", 0.8333, 0.5, 0.3499], ["H", 0.0, 0.8333, 0.3499], ["H", 0.0, 0.3333, 0.3499], ["Si", 0.9959, 0.4984, 0.9986], ["Si", 0.167, 0.8311, 0.0002], ["Si", 0.9967, 0.9951, 0.0011], ["Si", 0.163, 0.3334, 0.9992], ["Si", 0.3322, 0.6626, 0.0003], ["Si", 0.3245, 0.167, 0.9999], ["Si", 0.5013, 0.5005, 0.999], ["Si", 0.6618, 0.8311, 0.9994], ["Si", 0.4981, 0.0003, 0.9994], ["Si", 0.6623, 0.331, 0.9979], ["Si", 0.8311, 0.6632, 0.0034], ["Si", 0.8335, 0.1641, 0.9977], ["C", 0.1658, 0.6641, 0.0134], ["C", 0.3319, 0.001, 0.0133], ["C", 0.1599, 0.1656, 0.0142], ["C", 0.333, 0.4969, 0.0136], ["C", 0.497, 0.8327, 0.0136], ["C", 0.497, 0.3322, 0.0129], ["C", 0.6644, 0.6668, 0.0143], ["C", 0.8299, 0.9967, 0.0131], ["C", 0.667, 0.1663, 0.0123], ["C", 0.829, 0.4948, 0.0141], ["C", 0.0002, 0.8315, 0.0152], ["C", 0.9966, 0.332, 0.0131], ["Si", 0.1665, 0.666, 0.056], ["Si", 0.3333, 0.0002, 0.056], ["Si", 0.1653, 0.1667, 0.0564], ["Si", 0.3332, 0.4989, 0.0561], ["Si", 0.4994, 0.8334, 0.0561], ["Si", 0.4996, 0.3334, 0.0557], ["Si", 0.6657, 0.6668, 0.0565], ["Si", 0.8324, 0.9994, 0.0559], ["Si", 0.6673, 0.1672, 0.0554], ["Si", 0.8323, 0.4979, 0.0563], ["Si", 0.0005, 0.8334, 0.057], ["Si", 0.999, 0.3328, 0.0557], ["C", 0.1667, 0.5, 0.0703], ["C", 0.3333, 0.8333, 0.0703], ["C", 0.1667, 1.0, 0.0703], ["C", 0.3333, 0.3333, 0.0703], ["C", 0.5, 0.6667, 0.0703], ["C", 0.5, 0.1667, 0.0703], ["C", 0.6667, 0.5, 0.0703], ["C", 0.8333, 0.8333, 0.0703], ["C", 0.6667, 1.0, 0.0703], ["C", 0.8333, 0.3333, 0.0703], ["C", 0.0, 0.6667, 0.0703], ["C", 0.0, 0.1667, 0.0703], ["Si", 0.1667, 0.5, 0.1127], ["Si", 0.3333, 0.8333, 0.1127], ["Si", 0.1667, 1.0, 0.1127], ["Si", 0.3333, 0.3333, 0.1127], ["Si", 0.5, 0.6667, 0.1127], ["Si", 0.5, 0.1667, 0.1127], ["Si", 0.6667, 0.5, 0.1127], ["Si", 0.8333, 0.8333, 0.1127], ["Si", 0.6667, 1.0, 0.1127], ["Si", 0.8333, 0.3333, 0.1127], ["Si", 0.0, 0.6667, 0.1127], ["Si", 0.0, 0.1667, 0.1127], ["C", 0.1667, 0.6667, 0.1268], ["C", 0.3333, 0.0, 0.1268], ["C", 0.1667, 0.1667, 0.1268], ["C", 0.3333, 0.5, 0.1268], ["C", 0.5, 0.8333, 0.1268], ["C", 0.5, 0.3333, 0.1268], ["C", 0.6667, 0.6667, 0.1268], ["C", 0.8333, 0.0, 0.1268], ["C", 0.6667, 0.1667, 0.1268], ["C", 0.8333, 0.5, 0.1268], ["C", 0.0, 0.8333, 0.1268], ["C", 0.0, 0.3333, 0.1268], ["Si", 0.1667, 0.6667, 0.1691], ["Si", 0.3333, 0.0, 0.1691], ["Si", 0.1667, 0.1667, 0.1691], ["Si", 0.3333, 0.5, 0.1691], ["Si", 0.5, 0.8333, 0.1691], ["Si", 0.5, 0.3333, 0.1691], ["Si", 0.6667, 0.6667, 0.1691], ["Si", 0.8333, 0.0, 0.1691], ["Si", 0.6667, 0.1667, 0.1691], ["Si", 0.8333, 0.5, 0.1691], ["Si", 0.0, 0.8333, 0.1691], ["Si", 0.0, 0.3333, 0.1691], ["C", 1.0, 0.5, 0.183], ["C", 0.1667, 0.8333, 0.183], ["C", 0.0, 0.0, 0.183], ["C", 0.1667, 0.3333, 0.183], ["C", 0.3333, 0.6667, 0.183], ["C", 0.3333, 0.1667, 0.183], ["C", 0.5, 0.5, 0.183], ["C", 0.6667, 0.8333, 0.183], ["C", 0.5, 1.0, 0.183], ["C", 0.6667, 0.3333, 0.183], ["C", 0.8333, 0.6667, 0.183], ["C", 0.8333, 0.1667, 0.183], ["Si", 1.0, 0.5, 0.2254], ["Si", 0.1667, 0.8333, 0.2254], ["Si", 0.0, 0.0, 0.2254], ["Si", 0.1667, 0.3333, 0.2254], ["Si", 0.3333, 0.6667, 0.2254], ["Si", 0.3333, 0.1667, 0.2254], ["Si", 0.5, 0.5, 0.2254], ["Si", 0.6667, 0.8333, 0.2254], ["Si", 0.5, 1.0, 0.2254], ["Si", 0.6667, 0.3333, 0.2254], ["Si", 0.8333, 0.6667, 0.2254], ["Si", 0.8333, 0.1667, 0.2254], ["C", 0.1667, 0.6667, 0.2395], ["C", 0.3333, 0.0, 0.2395], ["C", 0.1667, 0.1667, 0.2395], ["C", 0.3333, 0.5, 0.2395], ["C", 0.5, 0.8333, 0.2395], ["C", 0.5, 0.3333, 0.2395], ["C", 0.6667, 0.6667, 0.2395], ["C", 0.8333, 0.0, 0.2395], ["C", 0.6667, 0.1667, 0.2395], ["C", 0.8333, 0.5, 0.2395], ["C", 0.0, 0.8333, 0.2395], ["C", 0.0, 0.3333, 0.2395], ["H", 0.1667, 0.6667, 0.2635], ["H", 0.3333, 0.0, 0.2635], ["H", 0.1667, 0.1667, 0.2635], ["H", 0.3333, 0.5, 0.2635], ["H", 0.5, 0.8333, 0.2635], ["H", 0.5, 0.3333, 0.2635], ["H", 0.6667, 0.6667, 0.2635], ["H", 0.8333, 0.0, 0.2635], ["H", 0.6667, 0.1667, 0.2635], ["H", 0.8333, 0.5, 0.2635], ["H", 0.0, 0.8333, 0.2635], ["H", 0.0, 0.3333, 0.2635], ["O", 0.056, 0.9644, 0.7219], ["O", 0.7377, 0.8305, 0.8584], ["Al", 0.6725, 0.169, 0.6651], ["O", 0.2002, 0.2146, 0.8159], ["Y", 0.6607, 0.0025, 0.9303], ["O", 0.2822, 0.3373, 0.7121], ["O", 0.0296, 0.322, 0.9041], ["Al", 0.8748, 0.8218, 0.8361], ["O", 0.8504, 0.6717, 0.649], ["O", 0.7516, 0.6406, 0.8228], ["Y", 0.0484, 0.1598, 0.9309], ["O", 0.4654, 0.7941, 0.6965], ["O", 0.5261, 0.3266, 0.9039], ["O", 0.8859, 0.665, 0.7007], ["Al", 0.4705, 0.6441, 0.885], ["O", 0.9258, 0.9506, 0.8087], ["O", 0.5223, 0.4294, 0.793], ["Y", 0.1596, 0.35, 0.7518], ["O", 0.9102, 0.7647, 0.9169], ["Al", 0.4406, 0.9684, 0.7748], ["Al", 0.1594, 0.7854, 0.8005], ["O", 0.4358, 0.7586, 0.9117], ["O", 0.5051, 0.6753, 0.7989], ["Y", 0.1546, 0.5157, 0.9314], ["Al", 0.6359, 0.6197, 0.7918], ["O", 0.3022, 0.0584, 0.8427], ["Al", 0.1832, 0.0209, 0.8744], ["O", 0.4904, 0.4735, 0.8606], ["O", 0.644, 0.337, 0.8329], ["Al", 0.0119, 0.6765, 0.6728], ["O", 0.8367, 0.9964, 0.9026], ["O", 0.8417, 0.6677, 0.9671], ["O", 0.2816, 0.184, 0.7611], ["O", 0.7446, 0.1602, 0.8795], ["Al", 0.2798, 0.1121, 0.803], ["O", 0.9977, 0.5028, 0.9623], ["O", 0.1556, 0.8288, 0.9635], ["Al", 0.216, 0.0052, 0.7421], ["O", 0.9662, 0.443, 0.8532], ["O", 0.162, 0.9397, 0.7844], ["Y", 0.3724, 0.928, 0.6876], ["O", 0.6692, 0.8302, 0.6497], ["O", 0.64, 0.823, 0.9619], ["O", 0.1442, 0.4265, 0.7994], ["Al", 0.9964, 0.8179, 0.9505], ["O", 0.5914, 0.968, 0.7629], ["Al", 0.7618, 0.0123, 0.8613], ["O", 0.2845, 0.5911, 0.7399], ["O", 0.3421, 0.653, 0.6503], ["Y", 0.7773, 0.1629, 0.7381], ["O", 0.8241, 0.1716, 0.6502], ["Y", 0.9625, 0.4617, 0.8033], ["Y", 0.9088, 0.9315, 0.7591], ["Al", 0.0002, 0.6139, 0.8674], ["O", 0.9954, 0.9768, 0.9637], ["O", 0.1482, 0.6718, 0.8936], ["O", 0.1651, 0.3299, 0.6515], ["Y", 0.1831, 0.1555, 0.6785], ["O", 0.3924, 0.6606, 0.8514], ["O", 0.1559, 0.3366, 0.9623], ["Al", 0.3949, 0.2753, 0.7288], ["O", 0.6489, 0.3318, 0.9608], ["O", 0.7211, 0.7212, 0.7613], ["O", 0.3392, 0.1626, 0.6498], ["Al", 0.386, 0.3565, 0.8925], ["O", 0.0041, 0.3363, 0.7201], ["O", 0.9607, 0.1603, 0.7737], ["O", 0.8124, 0.5622, 0.8771], ["O", 0.2206, 0.1903, 0.8917], ["Al", 0.1927, 0.6895, 0.7396], ["O", 0.6293, 0.1326, 0.7022], ["Al", 0.4961, 0.6613, 0.9426], ["O", 0.5754, 0.3842, 0.7277], ["Y", 0.3399, 0.4595, 0.821], ["O", 0.7858, 0.9593, 0.7236], ["O", 0.4601, 0.1304, 0.7919], ["O", 0.3302, 0.1028, 0.7103], ["Y", 0.666, 0.4947, 0.6869], ["O", 0.7628, 0.3254, 0.7779], ["Al", 0.3138, 0.8373, 0.9024], ["O", 0.6006, 0.9615, 0.8381], ["Al", 0.9285, 0.2871, 0.872], ["O", 0.3072, 0.8914, 0.7441], ["Al", 0.8198, 0.8244, 0.8944], ["O", 0.3036, 0.1693, 0.9638], ["O", 0.5219, 0.5251, 0.9618], ["Al", 0.6062, 0.3166, 0.7927], ["O", 0.5012, 0.0074, 0.9623], ["Y", 0.5536, 0.764, 0.7375], ["O", 0.9268, 0.1606, 0.8441], ["O", 0.6182, 0.6702, 0.6986], ["Al", 0.6693, 0.4954, 0.8509], ["Al", 0.0103, 0.1436, 0.8112], ["O", 0.5104, 0.525, 0.651], ["O", 0.6297, 0.6838, 0.9085], ["Al", 0.4741, 0.7916, 0.8228], ["Y", 0.1597, 0.4839, 0.685], ["O", 0.1484, 0.6871, 0.7013], ["O", 0.3488, 0.8351, 0.8039], ["O", 0.0846, 0.6513, 0.7721], ["O", 0.1628, 0.8298, 0.6522], ["Y", 0.8424, 0.8457, 0.6865], ["O", 0.2355, 0.9527, 0.905], ["O", 0.3409, 0.6494, 0.9634], ["O", 0.0108, 0.5223, 0.6526], ["O", 0.515, 0.0171, 0.6485], ["Y", 0.4336, 0.1376, 0.9342], ["Y", 0.5389, 0.12, 0.8554], ["O", 0.0463, 0.6956, 0.8306], ["O", 0.6719, 0.3277, 0.6511], ["O", 0.3566, 0.4912, 0.9089], ["O", 0.9965, 0.9968, 0.6513], ["Y", 0.7097, 0.525, 0.93], ["Al", 0.514, 0.6951, 0.6694], ["O", 0.8368, 0.1462, 0.9608], ["O", 0.9986, 0.8968, 0.8659], ["O", 0.4846, 0.0063, 0.8987]]}, "definitions": "The barrier for holes is the channel's valence edge less the insulator's, and that for electrons is the insulator's conduction edge less the channel's. By our own rule, the glass's valence edge passes over one filled level for every 20 anions, which in oxides usually puts it 0.2 to 0.7 eV under the highest, and with nitrogen can put it further. Its conduction edge passes over up to as many empty levels that are spread over fewer than ten atoms.", "run_times": ["r²SCAN and HSE06 on the channel's crystal (8 atoms): 8 s on 16 vCPUs (Intel Xeon).", "melt, quench and vibrations of the glass with PET-MAD, 6 runs (110 atoms): 780 to 2,327 s each on 4 vCPUs (AMD EPYC, Intel Xeon).", "r²SCAN relaxation of the glass in the DFT code, 6 runs (110 atoms): 88 to 298 s each on 16 vCPUs (AMD EPYC, Intel Xeon).", "levels of the glass in the DFT code, once with HSE06 and twice with dielectric-dependent PBE0, 6 runs (110 atoms): 151 to 569 s each on 16 vCPUs (AMD EPYC).", "melt and quench of the insulator on the channel with PET-MAD, 10 runs (285 atoms): 1,357 to 2,063 s each on 16 vCPUs (AMD EPYC, Intel Xeon).", "r²SCAN relaxation of the stack in the DFT code, 10 runs (381 atoms): 159 to 447 s each on 16 vCPUs (AMD EPYC, Intel Xeon)."]}